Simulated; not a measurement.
{"formula": "Ga2SeS2", "space_group": "Imm2", "property": "relaxed structure and formation energy", "method": {"name": "r²SCAN", "program": "dft", "known_error": "On compounds other than oxides and halides in our tests, it missed measured formation enthalpies by 0.06 eV per atom and volumes by 1.6% on average. Its competing phases and elements may have used any of our builds. Put on one zero, their energies agreed within 0.13 meV per atom in nine of ten, but about one magnetic run in fifty ended in another state."}, "notes": ["A learned potential took the relaxation's first steps, and DFT finished it. No distortion of lower symmetry was looked for, except any that an order of spins or orbitals brings, so the crystal may be unstable against one.", "The hull is built from a list of measured and predicted phases of these elements, in the same method. Most of those were relaxed by a learned potential and then loosely by DFT, which in a few left the potential's cell as it was.", "The formation energy is relative to α-Ga, trigonal Se and orthorhombic S₈.", "The gap in r²SCAN is typically 20 to 30% too narrow, by our tests."], "structure": {"cell": {"a": 3.703, "b": 11.458, "c": 5.411}, "sites": [["Ga", "4d", 0, 0.1619, 0], ["Se", "2a", 0, 0, 0.2591], ["S", "4d", 0, 0.3308, 0.2391]], "relaxed_in": "r²SCAN", "before_relaxation": {"source": "a calculated one, made by putting other elements into a structure from the Materials Project or the Crystallography Open Database and relaxing it with the learned potential PET-OMat", "space_group": "Imm2", "cell": {"a": 3.736, "b": 11.542, "c": 5.511}, "sites": [["Ga", "4d", 0, 0.1627, 0], ["Se", "2a", 0, 0, 0.2586], ["S", "4d", 0, 0.3314, 0.2398]]}}, "values": {"formation_energy_eV_per_atom": -0.764, "energy_above_hull_meV_per_atom": 15, "cohesive_energy_eV_per_atom": 3.59, "band_gap_eV": 1.12, "gap_is_direct": false, "least_direct_gap_eV": 1.28, "density_g_per_cm3": 4.09, "volume_Å3_per_atom": 22.96, "magnetic_order": "none", "dimensions_of_bonding": 3, "is_polar": true, "nearest_neighbours_Å": {"Ga–S": 2.33, "Ga–Se": 2.33}, "neighbours": {"Ga": "1 Se at 2.33 Å and 3 S at 2.33 Å [GaSeS₃ tetrahedron, angles 105 to 113°]", "Se": "2 Ga at 2.33 Å (106° apart)", "S": "3 Ga at 2.33 Å"}, "shortest_distances_of_other_pairs_Å": {"Ga–Ga": 3.7}, "lowest_mixture_of_other_formulas": [{"formula": "Ga2S3", "space_group": "Cc", "share_of_atoms": 0.667, "formation_energy_eV_per_atom": -0.813, "structure_is_from": "the Materials Project"}, {"formula": "Ga2Se3", "space_group": "Cc", "share_of_atoms": 0.333, "formation_energy_eV_per_atom": -0.704, "structure_is_from": "the Materials Project"}], "energy_above_that_mixture_meV_per_atom": 13}, "notes_on_the_results": {"notes": ["Through its 1 Se and 3 S, Ga shares corners with 7 Ga (Ga–S/Se–Ga 105 to 112°).", "The crystal lies 15 meV per atom above another structure of this formula, one built by analogy with a form of Ga₂TeS₂, in space group I4_1md. That structure has a formation energy of −0.778 eV per atom and 25.0 Å³ per atom, and is listed with 10 atoms in its primitive cell. On its own mesh of k-points, that structure's gap is 2.9 eV in r²SCAN.", "No moments survive from a start with parallel spins.", "The band gap is indirect, from the zone-boundary point k = (0, 1, 0) to Γ. The least direct gap lies at Γ. Here k is in the reciprocal axes of the conventional cell."]}, "run_times": {"relaxation_and_ground_state": ["The learned potential PET-MAD, first guess at the structure, which DFT may not use (5 atoms): 10 s on 4 vCPUs (Intel Xeon).", "r²SCAN single point, 2 runs (5 atoms): 6 s (72 k-points, spin-polarised) and 10 s (320 k-points) on 4 vCPUs.", "r²SCAN relaxation (5 atoms, 72 k-points, 5 steps): 20 s on 4 vCPUs (Intel Xeon Platinum 8488C).", "r²SCAN single point with band energies, 2 runs (5 atoms, 72 k-points): 4 s (bands at 8 k-points) and 11 s (bands at 108 k-points) on 4 vCPUs (Intel Xeon 6975P-C).", "Together these used 4.1 vCPU-minutes."]}}